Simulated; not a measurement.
{"formula": "Ti5Ta4Nb", "space_group": "C2/m", "property": "magnetic ground state among collinear orders", "method": {"name": "r²SCAN", "program": "dft", "known_error": "On metals with no moment on V to Ni or in an f shell in our tests, it told rightly whether a magnet has a net moment or is an antiferromagnet in 4 of 7, gave moments to 7 of 18 that have no magnetic order, and made weak magnets' moments several times too large. Its competing phases and elements may have used any of our builds. Put on one zero, their energies agreed within 0.13 meV per atom in nine of ten, but about one magnetic run in fifty ended in another state."}, "notes": ["The moments are spins alone, and a site's is that within a sphere whose radius is about 0.4 of its atom's shortest bond.", "A label such as Ti1 counts that element's sites, in the structure's order.", "The values with spin–orbit coupling rest on a further run, with no atom moved and the spins started along c. All the others leave it out.", "r²SCAN can give a metal moments that are too large, or that the real one lacks, and can choose the wrong order."], "caution": "Some of these results are doubtful; see the notes after them.", "values": {"magnetic_order": "antiferromagnetic", "kind_of_order_is_decided_in_this_method": true, "net_moment_μB_per_formula_unit": 0.0, "site_moments_μB": {"Ti1": [0.75, -0.75], "Ti2": [0.65, -0.65], "Ti3": [0.17, -0.17], "Ta1": [0.11, -0.11]}, "with_spin_orbit": {"sizes_of_spin_moments_μB": {"Ti": {"from": 0.13, "to": 0.73}}}, "without_it_on_the_same_k_points": {"sizes_of_spin_moments_μB": {"Ti": {"from": 0.14, "to": 0.74}}}, "list_of_orders": [{"order": "the ground state's order (spins opposed in half of the Ti2–Ti2 pairs at 2.81 Å, half of the Ti1–Ti3 pairs at 2.92 Å, none of the Ti2–Ti3 pairs at 4.54 Å and none of the Ti3–Ti3 pairs at 4.60 Å)", "energy_meV_per_magnetic_atom": -11.3}, {"order": "spins opposed in half of the Ti2–Ti2 pairs at 2.81 Å, half of the Ti1–Ti3 pairs at 2.92 Å, none of the Ti2–Ti3 pairs at 4.54 Å and all of the Ti3–Ti3 pairs at 4.60 Å", "energy_meV_per_magnetic_atom": -10.4}, {"order": "spins opposed in half of the Ti2–Ti2 pairs at 2.81 Å, none of the Ti2–Ti3 pairs at 4.54 Å and none of the Ti3–Ti3 pairs at 4.60 Å (0.4 μB on only 4/5 of the Ti)", "energy_meV_per_magnetic_atom": -1.8}, {"order": "parallel spins (0.2 μB on only 4/5 of the Ti)", "energy_meV_per_magnetic_atom": 0}]}, "structure": {"cell": {"a": 16.562, "b": 3.3, "c": 6.588, "beta": 100.65}, "sites": [["Ti", "2a", 0, 0, 0], ["Ti", "4i", 0.196, 0, 0.084], ["Ti", "4i", 0.3973, 0, 0.6937], ["Ta", "4i", 0.2031, 0, 0.6077], ["Ta", "4i", 0.4027, 0, 0.2155], ["Nb", "2c", 0, 0, 0.5]], "relaxed_in": "r²SCAN", "starting_structure": "a calculated one from the Alexandria database"}, "ground_state": {"method": "r²SCAN", "program": "dft", "energy_above_hull_meV_per_atom": 74}, "notes_on_the_results": {"notes": ["By their coarse meshes of k-points, the list's energies can be several meV off.", "Spins are opposed in half of the Ti2–Ti2 pairs at 2.81 Å and in all of the Ti1–Ti2 pairs at 3.19 Å.", "This is the lowest state found from 28 collinear starts. The list's distances and energies, per magnetic atom, are from rougher runs with fewer k-points, on the structure relaxed from parallel spins. With the two compared states relaxed and with the full k-points, this state lies 13.9 meV per magnetic atom below parallel spins. The list leaves out further states, from −0.2 up. The atoms that count as magnetic here are 3/5 of the Ti.", "In its magnetic order, a distortion strains the crystal by up to 0.3% and shifts atoms by up to 0.02 Å, which is averaged out in the structure that is given."]}}